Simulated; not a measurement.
{"formula": "MgAl2O4", "space_group": "Fd-3m", "property": "a dopant's or impurity's charge states, levels and formation energy", "of": {"defect": "Sc on Al's site"}, "series": ["Guests on Al's site in MgAl2O4 (Fd-3m)", "Sc on Al's site in different crystals"], "results": {"r²SCAN": {"method": {"name": "r²SCAN supercell at one k-point, searched from several starting structures in PBEsol, corrected for its size, and set against HSE06's band edges, with the energies of the states that are stable or nearly so from a larger supercell of 182 atoms", "program": "VASP 6.6.1 for the supercells and the alignment of the band edges, and our DFT code for the host's permittivities, gap in HSE06 and competing phases, with our own scripts for the search, the relaxations and the size correction", "known_error": "As it's run here, against 16 measured levels of s and p elements on a site (12 in Si or Ge), this method was 0.09 eV off on average, or 7% of the gap (34% at worst), where guessing mid-gap is 31% off. That passed our mark. It gave no value for 2 more. The tests of the method as it's run here weren't blind: the calculation, and our rules for which values count, were refined after results on those cases had been seen, though nothing was fitted to them. Formation energies were checked only for 8 interstitial 3d metals in Si, and were 0.43 eV (16%) from measured ones on average, and mostly too low.", "formation_energies": "They are VASP's, all lowered by 0.15 eV, which is our DFT code's difference from it on single points at a charge of 0, each with its own elements. That is because VASP's PAW files here are lighter."}, "values": {"host_band_gap_in_HSE06_eV": 7.18, "stable_charges": [0], "transition_levels": [], "formation_energy_with_fermi_level_at_valence_band_top_eV": {"0": 0.67, "-1": 8.01}, "formation_energy_with_fermi_level_in_mid_gap_eV": 0.67, "growth_for_these_energies": {"favours_the_defect": "most", "chemical_potentials_from_elements_at_0_K_eV": {"Sc": -1.42, "Al": -0.18}, "in_equilibrium_with": ["solid MgO from the Materials Project", "solid Sc₂O₃ from the Materials Project"]}}, "bader_charges": {"method": "Bader's partition of r²SCAN's density in our DFT code, on VASP's structures and spins, in units of e. They are usually much smaller than formal charges.", "by_the_cell's_charge": {"0": {"guest": 2.07, "atom_that_it_replaces": 2.59, "nearest_neighbours": [{"element": "O", "count": 6, "mean_charge": -1.65, "in_the_perfect_crystal": -1.73}]}}}, "second_code": {"method": "Our DFT code repeated the stable states in r²SCAN as single points on VASP's structures and spins, with its own PAW files and its own energies of the elements. It then searched each for a lower electronic state, with the spin free and the atoms held. The structures, the band edges, any change in a larger supercell and any hydrogen-like estimate are taken from the first calculation, so those aren't checked. For a localised carrier only the closed shell at its structure was repeated, since its energy is taken from that.", "formation_energy_from_the_elements_in_mid_gap": {"dft_eV": -0.57, "difference_as_percent": -35.6}, "search_by_charge": {"0": "It found no state more than 0.05 eV lower."}}}, "HSE06": {"method": {"name": "HSE06 supercell at one k-point, with the atoms relaxed from where r²SCAN left them after a search in PBEsol, and corrected for its size, with r²SCAN's changes of energy in a larger supercell of 182 atoms", "program": "Our DFT code, after the semilocal runs in VASP 6.6.1, with our own scripts for the search, the relaxations and the size correction", "known_error": "As it's run here, against 18 measured levels of s and p elements on a site (13 in Si or Ge), this method was 0.08 eV off on average, or 9% of the gap (36% at worst), and mostly too high, where guessing mid-gap is 32% off. That passed our mark. The tests of the method as it's run here weren't blind: the calculation, and our rules for which values count, were refined after results on those cases had been seen, though nothing was fitted to them."}, "values": {"stable_charges": null, "transition_levels": null}}, "DD-RSH-CAM": {"method": {"name": "DD-RSH-CAM supercell at one k-point, with the atoms relaxed from where r²SCAN left them after a search in PBEsol, and corrected for its size, with r²SCAN's changes of energy in a larger supercell of 182 atoms", "program": "Our DFT code, after the semilocal runs in VASP 6.6.1, with our own scripts for the search, the relaxations and the size correction", "known_error": "As it's run here, against 16 measured levels of s and p elements on a site (13 in Si or Ge), this method was 0.10 eV off on average, or 10% of the gap (42% at worst), and mostly too high, where guessing mid-gap is 31% off. That passed our mark. It gave no value for 2 more. The tests of the method as it's run here weren't blind: the calculation, and our rules for which values count, were refined after results on those cases had been seen, though nothing was fitted to them."}, "values": {"host_band_gap_eV": 9.23, "stable_charges": null, "transition_levels": [{"charges": "+1/0", "above_valence_band_eV": null, "below_conduction_band_eV": null}, {"charges": "0/-1", "above_valence_band_eV": 8.86, "below_conduction_band_eV": 0.38}]}}}, "formation_energy_from_the_elements_in_mid_gap": {"about": "The guest comes from its element at 0 K, and any atom that it replaces returns to its own, so no compound limits their chemical potentials. The Fermi level is in the middle of HSE06's gap, and each method has its own lowest charge there. The elements have r²SCAN's structures and magnetic orders in each method, but for weak moments and moves worth under 0.05 eV, and any change that r²SCAN found in a larger supercell is added in each. Unless it's noted otherwise, the r²SCAN and rev-vdW-DF2 values are VASP's, shifted by our DFT code's difference from it on single points in r²SCAN. The HSE06 value comes from the same code and supercells as its levels, with no dispersion forces. The rev-vdW-DF2 value comes from single points in VASP on r²SCAN's structures and spins, at each charge within 0.5 eV of the lowest in r²SCAN. HSE06's and rev-vdW-DF2's formation energies haven't been checked against measurements.", "r²SCAN": {"program": "VASP, shifted towards our DFT code", "charge": 0, "energy_eV": -0.57}, "HSE06": {"no_value": "It isn't settled in this method."}, "rev-vdW-DF2": {"program": "VASP, shifted towards our DFT code", "charge": 0, "energy_eV": -0.47}, "agreement": {"on_the_sign": "they agree", "spread_eV": 0.1, "spread_as_percent_of_the_mean_size": 19}}, "explaining_quantities": {"about": "These are for the first supercell, and the charges that came out stable, except those whose energy is only an estimate. Each functional relaxes from the last one's structure, and stops once it's predicted to gain under 8 meV more (16 in r²SCAN, after its first step), so distances may be a few hundredths of an Å off its own minimum, or still the last one's. One k-point can split bonds that should be equal, by as much as 6% for a soft centre in a narrow gap, and so a splitting of that size doesn't show a real distortion. A guest's move off its site may be false too. Orbitals are Kohn–Sham ones at the supercell's one k-point, which misses the band edges, and count from that functional's own valence-band top with no correction for the cell's charge, so they aren't transition levels. The nearest atoms needn't all be bonded.", "host_band_edges_on_r²SCAN's_structure_with_the_mean_potentials_aligned": {"r²SCAN": {"valence_band_top_eV": 0.0, "conduction_band_bottom_eV": 6.2}, "HSE06": {"valence_band_top_eV": -0.86, "conduction_band_bottom_eV": 6.32}}, "host_static_permittivity_in_r²SCAN_principal_values": [8.0, 8.0, 8.0], "r²SCAN": {"moments_and_shares": "within VASP's atomic spheres", "nearest_atoms_of_the_replaced_atom_Å": {"O": [1.92, 1.92, 1.92, 1.92, 1.92, 1.92]}, "by_charge": {"+1": {"is_settled": false, "nearest_atoms_Å": {"O": [1.99, 2.04, 2.06, 2.06, 2.06, 2.25]}, "guest_off_its_site_Å": 0.09, "largest_move_of_a_host_atom_Å": 0.25, "percent_of_the_trapped_carrier_on_the_guest": 4}, "0": {"no_atom_moved_in_this_functional": true, "nearest_atoms_Å": {"O": [2.06, 2.06, 2.06, 2.06, 2.07, 2.07]}, "guest_off_its_site_Å": 0.0, "largest_move_of_a_host_atom_Å": 0.16, "the_cell's_moment_μB": 0, "highest_filled_orbital": {"eV": -0.02, "percent_on_the_guest": 1}, "lowest_empty_orbital": {"eV": 6.36, "percent_on_the_guest": 91}}}}, "HSE06": {"moments_and_shares": "Hirshfeld's and Voronoi's, in our DFT code", "nearest_atoms_of_the_replaced_atom_Å": {"O": [1.92, 1.92, 1.92, 1.92, 1.92, 1.92]}, "by_charge": {"0": {"is_settled": false, "nearest_atoms_Å": {"O": [2.06, 2.05, 2.06, 2.06, 2.06, 2.06]}, "guest_off_its_site_Å": 0.0, "largest_move_of_a_host_atom_Å": 0.15, "the_cell's_moment_μB": 0, "highest_filled_orbital": {"eV": -0.02, "percent_on_the_guest": 0}, "lowest_empty_orbital": {"eV": 7.75, "percent_on_the_guest": 39}}}}, "DD-RSH-CAM": {"moments_and_shares": "Hirshfeld's and Voronoi's, in our DFT code", "nearest_atoms_of_the_replaced_atom_Å": {"O": [1.91, 1.91, 1.91, 1.91, 1.91, 1.91]}, "by_charge": {"+2": {"is_settled": false, "nearest_atoms_Å": {"O": [1.96, 1.96, 2.05, 2.05, 2.06, 2.06]}, "guest_off_its_site_Å": 0.25, "largest_move_of_a_host_atom_Å": 0.81, "the_cell's_moment_μB": 0, "highest_filled_orbital": {"eV": -0.16, "percent_on_the_guest": 0}, "lowest_empty_orbital": {"eV": 8.31, "percent_on_the_guest": 1}}, "+1": {"is_settled": false, "nearest_atoms_Å": {"O": [1.95, 2.04, 2.04, 2.05, 2.05, 2.33]}, "guest_off_its_site_Å": 0.14, "largest_move_of_a_host_atom_Å": 0.28, "the_cell's_moment_μB": 1, "moment_on_the_guest_μB": 0.03, "highest_filled_orbital": {"eV": -0.13, "percent_on_the_guest": 0}, "lowest_empty_orbital": {"eV": 3.99, "percent_on_the_guest": 6}}, "0": {"is_settled": false, "nearest_atoms_Å": {"O": [2.05, 2.05, 2.06, 2.06, 2.06, 2.06]}, "guest_off_its_site_Å": 0.0, "largest_move_of_a_host_atom_Å": 0.15, "the_cell's_moment_μB": 0, "highest_filled_orbital": {"eV": -0.02, "percent_on_the_guest": 0}, "lowest_empty_orbital": {"eV": 10.02, "percent_on_the_guest": 8}}, "-1": {"is_settled": false, "nearest_atoms_Å": {"O": [2.13, 2.13, 2.14, 2.14, 2.18, 2.18]}, "guest_off_its_site_Å": 0.0, "largest_move_of_a_host_atom_Å": 0.3, "the_cell's_moment_μB": 1, "moment_on_the_guest_μB": 0.67, "highest_filled_orbital": {"eV": 7.07, "percent_on_the_guest": 66}, "lowest_empty_orbital": {"eV": 10.11, "percent_on_the_guest": 2}}}}}, "structure": {"host": {"relaxed_in": "r²SCAN", "relaxed_by": "our DFT code", "origin_choice": 2, "cell": {"a": 8.085}, "sites": [["Mg", "8a", 0.125, 0.125, 0.125], ["Al", "16d", 0.5, 0.5, 0.5], ["O", "32e", 0.2636, 0.2636, 0.2636]], "starting_structure": "a measured one from the Crystallography Open Database"}, "defect_in_r²SCAN": {"supercell_vectors_Å": [[-8.085, -4.042, 4.042], [-4.042, 4.042, 8.085], [-4.042, 8.085, -4.042]], "the_16_nearest_atoms_from_the_guest_by_charge_Å": {"+1, not settled": [["O", 1.97, 0.17, 0.14], ["O", 0.06, 0.17, 2.04], ["O", 0.06, 2.05, 0.15], ["O", -0.25, -2.04, -0.16], ["O", -0.27, -0.14, -2.04], ["O", -2.24, -0.16, -0.17], ["Al", 1.98, 0.04, 2.08], ["Al", 1.99, 2.1, 0.02], ["Al", -0.06, 2.08, 2.06], ["Al", -0.12, -2.06, -2.08], ["Al", -2.11, -2.13, -0.04], ["Al", -2.15, -0.03, -2.13], ["O", 1.85, 1.95, 1.92], ["Mg", 2.99, -1.01, -1.04], ["Mg", 0.94, -3.04, 1.02], ["Mg", 0.92, 1.04, -3.05]], "0": [["O", -0.16, -0.16, -2.05], ["O", 2.05, 0.16, 0.16], ["O", 0.16, 0.16, 2.05], ["O", -2.05, -0.16, -0.16], ["O", 0.16, 2.05, 0.16], ["O", -0.16, -2.05, -0.16], ["Al", -2.06, -0.03, -2.06], ["Al", 2.06, 0.03, 2.06], ["Al", -2.07, -2.06, -0.03], ["Al", 0.03, 2.06, 2.07], ["Al", -0.03, -2.06, -2.07], ["Al", 2.07, 2.06, 0.03], ["O", -1.94, -1.94, -1.94], ["O", 1.94, 1.94, 1.94], ["Mg", 1.01, 1.02, -3.05], ["Mg", -3.05, 1.02, 1.01]]}}}, "notes": {"on all the methods": ["Charges from +2 to −2 were calculated, in a supercell of 84 atoms whose images lie 9.9 Å apart. There, at one mean-value k-point, away from Γ, VASP relaxed 27 defect structures with PBEsol, and then, with r²SCAN, the best at each charge that the defect held. A relaxation stops, often at its first step in the second functional, once it is predicted to gain under 4 meV more in the first or 8 meV in the second (16 after its first step), and that gain is counted. One that runs out of steps may have up to 50 meV left. The size correction (after Kumagai and Oba) uses a static permittivity of 8.0. Of the structures in PBEsol, 8 began from random distortions, at charges of 0 and −1. Where PBEsol left other forms near the best there, the lowest few were relaxed in r²SCAN too. That stage found no clearly lower state that is counted.", "An electron that might trap itself beside it wasn't sought.", "Every value leaves out spin–orbit coupling, which in r²SCAN hardly changes the host's gap.", "The host was relaxed with its symmetry kept. On a coarser k-mesh that both codes took, VASP's gap with the supercell's PAW files differs from our DFT code's in HSE06 by −0.018 eV (−0.3%), and in DD-RSH-CAM by −0.079 eV (−0.9%). The conduction-band bottom is set by our DFT code's gap, so depths below it from VASP's cells would change by as much against VASP's own.", "DD-RSH-CAM's share of exact exchange comes from the electronic permittivity in r²SCAN, and wasn't made self-consistent. Fitted to the screening in the random-phase approximation on r²SCAN's bands, its inverse range is 1.50 Å⁻¹.", "The search can still miss a lower structure. In 91 settled defects of a random sample, twelve further random starting structures at each charge that they held lowered the least energy at some Fermi level by over 0.1 eV in 11, in r²SCAN's first supercell. The median of those falls was 0.4 eV (17% of the gap), and the largest 1.9 eV. Counting unstable charges too, 27 of 424 states fell by over 0.1 eV. This record's values include no such further random structures.", "To scale any error here, 0.1 eV is 1.4% of this crystal's gap in HSE06. The tests and other runs of ours that the methods' notes cite mostly used earlier builds of the programs."], "on r²SCAN": ["Aligned by the mean electrostatic potential, HSE06's valence-band top lies 0.86 eV below r²SCAN's, and its conduction-band bottom 0.11 eV above r²SCAN's, whose gap is 6.20 eV with the supercell's settings. Unless it is said below, a deep level stays put while those edges move, so its depth changes by that edge's shift.", "With r²SCAN, VASP also relaxed the states that are stable or nearly so in a larger supercell, of 182 atoms whose images lie 12.8 Å apart, and corrected them likewise. That changed their energies by −0.06 eV at +1 with the hole trapped, −0.05 eV at 0 and −0.15 eV at −1. The results include those changes, while the structures and the relaxation that follows a capture are the first cell's. Any other charge takes the change of the nearest one that was repeated without a trapped carrier. Counting from the valence-band top, the first cell alone gave (+1/0) at 0.60 eV. Not all of that is settled.", "No negative state was found to be stable in the gap (though the crossing (0/−1) lies only 0.15 eV inside the conduction band).", "At a charge of 0, it has 6 O at 2.06 Å, where Al had 6 O at 1.92 Å. At a charge of +1 the defect has the localised hole. 57% of its orbital is on one O, with 15% on another O nearby. The first O's 2 bonds to Al, of 1.91 Å, lengthen by 0.07 Å, its bond to Mg, of 1.94 Å, lengthens by 0.06 Å, and its bond to Sc, of 2.06 Å, lengthens by 0.18 Å.", "The following capture's numbers are only for information, and aren't settled, since the energy of one of its two charges isn't. At a charge of +1 the defect can capture an electron from the conduction-band bottom, which frees 6.56 eV. The atoms then move, by 1.2 amu^½ Å in mass-weighted distance, and give 1.11 eV to phonons, so the emission peaks at 5.46 eV. Of that relaxation, 0.44 eV is the correction for the cell's size, mostly for the ions' polarisation beyond it. The motion and its forces are only those within the cell. By the forces that set off that motion, the phonons' mean energy is 74 meV, and so the Huang–Rhys factor is 15. That makes the band 0.67 eV wide at half its height in the cold, and 0.71 eV at 300 K. The two states' parabolas cross 6.7 eV up, which is the classical barrier to capture without light. Any error in HSE06's gap passes into these energies.", "Where Sc has a partly filled d or f shell, its levels are less sure, since r²SCAN misplaces such a shell.", "A hole traps itself beside it by 0.62 eV, and in the perfect crystal by 0.67 eV, so the defect hardly binds it, and the energy and levels at a charge of +1 aren't counted.", "These numbers aren't settled, and are only for information. With the Fermi level at the valence-band top, the formation energy came out at 1.16 eV at a charge of +2 and 0.06 eV at +1. A localised carrier's energy is from an orbital of the distorted cell without it, and moves with its band edge from r²SCAN to HSE06. Counted from the valence-band top, the runs put the level (+1/0) at 0.62 eV.", "With the Fermi level at the valence-band top, the formation energy is 16.09 eV at a charge of −2. By these runs that charge is never stable, and in a larger cell the defect may not keep it.", "O₂ is taken as no richer than at 1000 K and 1 bar, and all else is at 0 K.", "HSE06 often makes so wide a gap too narrow, by a few tenths of an eV or, in the widest, by over 2 eV, so levels may lie further from one edge or both than is given, and one just inside the true gap may be missed. The edges' error also passes into the formation energies of charged states, and of those with a shallow or localised carrier.", "The chemical potentials rest on energies at 0 K in r²SCAN, by our DFT code, of the elements, the host and any competing phases, each relaxed within its symmetry and searched for lower magnetic states in small cells. Those phases were picked from lists of known and predicted crystals by earlier calculations and learned potentials' estimates, so one may have been missed. Unmeasured cells that seem to be only the host with a little of the guest weren't counted.", "The formation energy depends only on the difference between the two chemical potentials, and other pairs may give the same.", "Only the nearest neighbours are listed, so longer bonds may be left out."], "on HSE06": ["Our DFT code then relaxed the perfect cell and five of the defect's structures in HSE06, on the same lattice. The perfect cell's atoms hardly moved. The valence-band top and the gap of 7.18 eV are HSE06's by our DFT code for the crystal's own cell, whose atoms were relaxed likewise, but on a k-mesh and with its symmetry kept. That hardly changed the gap.", "At each structure's end our DFT code searched for a lower electronic state, with the net spin free. The atoms were held in that search, so it can miss a state that is lower only once they have moved. For the states that count it found none more than 0.03 eV lower.", "With r²SCAN, VASP also relaxed the states that are stable or nearly so in a larger supercell, of 182 atoms whose images lie 12.8 Å apart, and corrected them likewise. That changed their energies by −0.06 eV at +1, −0.05 eV at 0 and −0.15 eV at −1. HSE06 wasn't run in that cell, and its energies at those charges are given the same changes. Any other charge takes the change of the nearest one that was repeated without a trapped carrier. Where its own hole is spread and not trapped, that state takes the change of the one without it.", "Its levels in HSE06 aren't settled, since the study in r²SCAN, with self-interaction taken out, traps a hole on it, and the hybrid binds it less than that study does, and by under 0.6 eV if at all, starting from a structure from that study.", "Counting from the valence-band top, the study from r²SCAN's energies, in the same gap, has (+1/0) at 0.62 eV. That study's energy at a charge of +1 isn't plain r²SCAN's, whose self-interaction tends to spread a carrier. The trapped hole's energy is taken from its orbital, as calculated in the same structure without that carrier. Not all of that study's levels are settled.", "These further numbers aren't settled. By HSE06's own states, at +2, +1, 0, −1 and −2, (+1/0) lies 0.13 eV inside the valence band, and the charge is 0 throughout the gap."], "on DD-RSH-CAM": ["Our DFT code then relaxed the perfect cell and six of the defect's structures in DD-RSH-CAM, on the same lattice. The perfect cell's atoms moved by up to 0.01 Å, which gained 0.05 eV, and the defect's structures were given the same moves beforehand. The valence-band top and the gap of 9.24 eV are DD-RSH-CAM's by our DFT code for the crystal's own cell, whose atoms were relaxed likewise, but on a k-mesh and with its symmetry kept. That narrowed the gap by 0.02 eV. DD-RSH-CAM's share of exact exchange falls from 100% at short range to 34% at long range, which is the inverse of the crystal's electronic permittivity, and is half way between at 0.3 Å.", "The study in r²SCAN has these doubts. A hole traps itself beside it by 0.62 eV, and in the perfect crystal by 0.67 eV, so the defect hardly binds it, and the energy and levels at a charge of +1 aren't counted. The hybrid started only from its structures, so a level beside a charge of +1 isn't settled here either.", "At a charge of +2, some of the holes are in a bond between the host's own O atoms. In DD-RSH-CAM the lowest such bond that we found in the perfect crystal, calculated likewise, has its own level (+2/0) 1.51 eV above the valence-band top. The defect's state in DD-RSH-CAM lies 0.47 eV higher than it would with such holes in such bonds far away (by that bond's energy in the first supercell), so they are taken as the host's, and that method counts no charge from +2 up. Whether a charge more positive than +1 is stable isn't known.", "At each structure's end our DFT code searched for a lower electronic state, with the net spin free. The atoms were held in that search, so it can miss a state that is lower only once they have moved. For the states that count it found none more than 0.03 eV lower.", "With r²SCAN, VASP also relaxed the states that are stable or nearly so in a larger supercell, of 182 atoms whose images lie 12.8 Å apart, and corrected them likewise. That changed their energies by −0.06 eV at +1, −0.05 eV at 0 and −0.15 eV at −1. DD-RSH-CAM wasn't run in that cell, and its energies at those charges are given the same changes. Any other charge takes the change of the nearest one that was repeated without a trapped carrier. Where its own hole is spread and not trapped, that state takes the change of the one without it.", "As the Fermi level rises through the gap, the defect's charge seems to go from +2 to +1, then 0, then −1. (+2/+1) isn't settled, and came out 1.26 eV above the valence-band top and 7.98 eV below the conduction-band bottom. (+1/0) isn't settled, and came out 1.29 eV above the valence-band top and 7.94 eV below the conduction-band bottom. (0/−1) lies 8.86 eV above the valence-band top and 0.38 eV below the conduction-band bottom.", "Counting from the valence-band top, the study from r²SCAN's energies, in HSE06's gap of 7.2 eV, has (+1/0) at 0.62 eV. That puts (+1/0) 6.56 eV below HSE06's conduction-band bottom. That study's energy at a charge of +1 isn't plain r²SCAN's, whose self-interaction tends to spread a carrier. The trapped hole's energy is taken from its orbital, as calculated in the same structure without that carrier. Not all of that study's levels are settled.", "At a charge of 0, it has 6 O at 2.06 Å, where Al had 6 O at 1.91 Å. At a charge of +1, with one unpaired electron and 81% of the atoms' spin on one O, it has 6 O at 1.95 to 2.33 Å, where Al had 6 O at 1.91 Å. At a charge of −1, with one unpaired electron and 67% of the atoms' spin on one Sc, it has 6 O at 2.13 to 2.18 Å, where Al had 6 O at 1.91 Å. At a charge of +2, it has 6 O at 1.96 to 2.06 Å, where Al had 6 O at 1.91 Å, and lies 0.3 Å off the site, and 2 O atoms have moved 0.8 Å off their sites, and two O have formed a bond of 1.45 Å.", "The defect's own relaxation in DD-RSH-CAM gained 0.10 eV at +2, 0.14 eV at +1, 0.01 eV at 0, 0.02 eV at −1 and 0.02 eV at −2. With self-interaction taken out, the study in r²SCAN traps a hole 0.62 eV from the valence-band top, at a charge of +1. Methods can differ by half an eV or more on such a carrier, even on one structure.", "The following capture's numbers are only for information, and aren't settled, since its level isn't. At a charge of +1 the defect can capture an electron from the conduction-band bottom, which frees 7.94 eV. The atoms then move, by 1.8 amu^½ Å in mass-weighted distance, and give 1.68 eV to phonons, so the emission peaks at 6.26 eV. Of that relaxation, 0.46 eV is the correction for the cell's size, mostly for the ions' polarisation beyond it. The motion and its forces are only those within the cell. By the forces that set off that motion, the phonons' mean energy is 70 meV, and so the Huang–Rhys factor is 24. That makes the band 0.81 eV wide at half its height in the cold, and 0.86 eV at 300 K. The two states' parabolas cross 5.8 eV up, which is the classical barrier to capture without light. Any error in DD-RSH-CAM's gap passes into these energies.", "Where Sc has a partly filled d or f shell, its levels are less sure, since its starting structures and spins come from semilocal functionals, and a hybrid too can misplace such a shell.", "In our tests on oxides of Zn, Cd or main-group metals, DD-RSH-CAM's gap was usually wider than the measured one, in nine of them by 0.7 eV on average. So this gap may be too wide, and levels may lie nearer one edge or both than is given.", "The search can miss holes that are trapped on separate anions, and the hybrid was given a further start for them only where its notes say so, on one choice of atoms. So a state with several holes may lie lower than any here, by some tenths of an eV or more, which would move or add levels on the valence band's side.", "This Sc has no valence electron left to give once the defect's charge is 0, so at +2 the further holes are on the host's atoms.", "Only the nearest neighbours are listed, so longer bonds may be left out."]}, "run_times": ["HSE06 single point, with a search for lower states, in our DFT code (84 atoms): 163 s on 8 vCPUs (AMD EPYC).", "HSE06 relaxation, with a search for lower states, in our DFT code, 6 runs (84 atoms): 75 to 774 s each on 8 vCPUs (AMD EPYC, Intel Xeon).", "HSE06 band edges of the host in our DFT code (14 atoms): 12 s on 16 vCPUs (AMD EPYC).", "HSE06 relaxation of the host's own cell in our DFT code (14 atoms): 20 s on 8 vCPUs (AMD EPYC).", "HSE06 band edges of the host in our DFT code (14 atoms): 80 s on 8 vCPUs (Intel Xeon).", "DD-RSH-CAM single point, with a search for lower states, in our DFT code, 2 runs (84 atoms): 148 to 335 s each on 8 vCPUs (AMD EPYC).", "DD-RSH-CAM relaxation, with a search for lower states, in our DFT code, 7 runs (84 atoms): 305 to 11,842 s each on 8 vCPUs (AMD EPYC, Intel Xeon).", "DD-RSH-CAM band edges of the host in our DFT code (14 atoms): 18 s on 16 vCPUs (AMD EPYC).", "DD-RSH-CAM relaxation of the host's own cell in our DFT code (14 atoms): 108 s on 8 vCPUs (Intel Xeon).", "DD-RSH-CAM band edges of the host in our DFT code (14 atoms): 52 s on 8 vCPUs (AMD EPYC).", "r²SCAN single point, with a search for lower states, in our DFT code, 3 runs (84 atoms): 33 to 57 s each on 8 vCPUs (AMD EPYC, Intel Xeon).", "r²SCAN single point of a reference in our DFT code, 2 runs (1 to 2 atoms): 3 to 11 s each on 8 vCPUs (AMD EPYC)."]}